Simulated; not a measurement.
{"formula": "V2Se3", "space_group": "C2/c", "property": "band gap", "method": {"name": "HSE06, without phonons or spin–orbit coupling", "program": "The DFT code, with its own PAW data", "known_error": "In our tests on 44 magnetic insulators of 3d metals, HSE06 missed the measured gap, mostly an edge of absorption, by 0.7 eV on average, and was usually too wide."}, "notes": ["HSE06 can open a false gap in a magnetic chalcogenide, pnictide or intermetallic compound of V, Cr, Fe, Co or Ni that is really a metal, or make a real gap far too wide: in one of our tests three times the measured one.", "The remaining notes are on the crystal's structure and ground state.", "Without a U, r²SCAN can turn an insulating sulfide or selenide with moments into a metal, as r²SCAN did GaV₄S₈ in our tests, though most such metals had no gap in HSE06 either.", "r²SCAN can give a metal moments that are too large, or that the real one lacks, and can choose the wrong order.", "r²SCAN's large moments on V made several metals' volumes over 5% too large in our tests."], "values": {"band_gap_eV": 0.2, "gap_type": null, "least_direct_gap_eV": null}, "structure": {"cell": {"a": 11.203, "b": 6.223, "c": 6.904, "beta": 123.8}, "sites": [["V", "8f", 0.08, 0.2343, 0.0132], ["Se", "4e", 0, 0.4269, 0.25], ["Se", "8f", 0.1697, 0.0858, 0.7725]], "relaxed_in": "r²SCAN", "starting_structure": "a calculated one from the Alexandria database"}, "ground_state": {"method": "r²SCAN", "program": "dft", "energy_above_hull_meV_per_atom": 33, "band_gap_eV": 0.0, "magnetic_order": "ferromagnetic"}, "notes_on_the_results": {"notes": ["By itself the majority spin has a gap of 0.22 eV, and the minority spin one of 1.38.", "The band edges were sought over the whole zone, but the least direct gap wasn't.", "HSE06's state is the lowest that the DFT code found in a search among other orbitals, spin states and valences, in the ground state's cell and magnetic order.", "It lies 0.7 meV per atom below the state that HSE06 reaches without a search, which over the whole zone has no gap, or one under 0.05 eV.", "So the result hangs on a very small difference in energy.", "Its electrons have less symmetry than the structure, which wasn't relaxed in that state.", "A distortion would probably widen the gap.", "The search can miss a lower state, and doesn't try orders of the charges or orbitals that need a larger cell.", "The gap is from a k-mesh of 75 points, and is 2% narrower on one of 196.", "The remaining notes are on the crystal's structure and ground state.", "Another structure of this formula, one built by analogy in space group P-1, lies 29 meV per atom below the crystal."]}, "run_times": {"this_property": ["HSE06 single point (10 atoms, 75 k-points, spin-polarised): 85 s on 16 vCPUs (Intel Xeon).", "HSE06 search for a lower state of the electrons (10 atoms, 75 k-points, spin-polarised): 16 min on 16 vCPUs (Intel Xeon).", "HSE06 single point with a search for the band edges (10 atoms, 75 k-points, spin-polarised): 1.9 min on 16 vCPUs (Intel Xeon).", "HSE06 single point with a search for the band edges, on a denser k-mesh (10 atoms, 196 k-points, spin-polarised): 6.0 min on 16 vCPUs (Intel Xeon).", "HSE06 single point, repeated for the band edges of the state without a search (10 atoms, 75 k-points, spin-polarised): 65 s on 16 vCPUs (Intel Xeon).", "HSE06 single point for the band edges of the state without a search (10 atoms, 75 k-points, spin-polarised): 90 s on 16 vCPUs (Intel Xeon).", "Together these used 7.4 vCPU-hours."]}}